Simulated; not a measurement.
{"formula": "CsUH2Cl8", "space_group": "P-1", "property": "relaxed structure and formation energy", "method": {"name": "r²SCAN+rVV10", "program": "dft", "known_error": "On compounds of Pa to Cm in our tests, with or without rVV10, it missed over 50 measured formation enthalpies by 0.07 to 0.08 eV per atom and 147 volumes by 2.2% on average. Its competing phases and elements may have used any of our builds. Put on one zero, their energies agreed within 0.13 meV per atom in nine of ten, but about one magnetic run in fifty ended in another state."}, "notes": ["A learned potential took the relaxation's first steps, and DFT finished it. No distortion of lower symmetry was looked for, except any that an order of spins or orbitals brings, so the crystal may be unstable against one.", "The values with spin–orbit coupling rest on a further run, with no atom moved and the spins started along c. All the others leave it out. With Pa to Cm we haven't tested the coupling's effect on the formation energy against measurement, and it can differ much between functionals and between programs.", "The hull is built from a list of measured and predicted phases of these elements, in the same method. Most of those were relaxed by a learned potential and then loosely by DFT, which in a few left the potential's cell as it was.", "In our tests the cohesive energies of Th to Cm missed by up to 1 eV per atom.", "A label such as Cl1 counts that element's sites, in the structure's order.", "The formation energy is relative to bcc Cs, α-U, H₂ molecules and Cl₂ molecules.", "Our list of phases has no other structure of this formula, so none was compared.", "A partly filled 5f shell has several states in r²SCAN, and a calculation can end in one that is up to 0.1 eV per atom above the lowest, with another gap and another ranking of the magnetic orders. In our tests against measurement, r²SCAN bound uranium's fluorides and chlorides too strongly, by 0.06 to 0.24 eV per atom, and most at its highest valences.", "The moments on uranium are the spins alone, without the orbital moment, which opposes the spin and is usually as large or larger. The real moments on uranium, and their order, may be quite different, or they may vanish.", "Uranium has no stable isotope, so this crystal is radioactive.", "With spin–orbit coupling a gap in r²SCAN+rVV10 is usually too narrow, so it needn't be nearer the real one than the gap without.", "r²SCAN+rVV10 can choose the wrong magnetic order, or give one to a crystal that really has none."], "caution": "Some of these results are doubtful; see the notes after them.", "structure": {"cell": {"a": 6.444, "b": 6.349, "c": 8.185, "alpha": 81.75, "beta": 104.57, "gamma": 98.34}, "sites": [["Cs", "1a", 0, 0, 0], ["U", "1f", 0.5, 0, 0.5], ["H", "2i", 0.1693, 0.5933, 0.7299], ["Cl", "2i", 0.2203, 0.5482, 0.8935], ["Cl", "2i", 0.325, 0.3161, 0.3286], ["Cl", "2i", 0.1325, 0.7767, 0.4527], ["Cl", "2i", 0.5514, 0.8899, 0.2293]], "relaxed_in": "r²SCAN+rVV10", "before_relaxation": {"source": "a calculated one from the Alexandria database", "space_group": "P-1", "cell": {"a": 6.966, "b": 7.116, "c": 9.513, "alpha": 93.08, "beta": 108.97, "gamma": 103.32}, "sites": [["Cs", "1a", 0, 0, 0], ["U", "1f", 0.5, 0, 0.5], ["H", "2i", 0.0141, 0.4322, 0.7344], ["Cl", "2i", 0.1611, 0.4869, 0.8668], ["Cl", "2i", 0.1803, 0.1286, 0.3934], ["Cl", "2i", 0.2606, 0.6645, 0.4815], ["Cl", "2i", 0.4909, 0.9168, 0.2336]]}}, "values": {"formation_energy_eV_per_atom": -1.664, "energy_above_hull_meV_per_atom": 0, "cohesive_energy_eV_per_atom": 3.49, "band_gap_eV": 1.69, "gap_is_direct": true, "least_direct_gap_eV": 1.69, "density_g_per_cm3": 3.42, "volume_Å3_per_atom": 26.56, "magnetic_order": "ferromagnetic", "kind_of_order_is_decided_in_this_method": false, "net_moment_μB_per_formula_unit": 1.0, "formation_energy_with_spin_orbit_eV_per_atom": -1.674, "band_gap_with_spin_orbit_eV": 1.42, "dimensions_of_bonding": 3, "is_polar": false, "nearest_neighbours_Å": {"H–Cl": 1.3, "U–Cl": 2.51, "Cs–Cl": 3.63}, "neighbours": {"Cs": "12 Cl at 3.63 to 3.76 Å [CsCl₁₂ cuboctahedron]", "U": "6 Cl (2 at 2.51, 2 at 2.53 and 2 at 2.55 Å) [UCl₆ octahedron]", "H": "1 Cl at 1.30 Å, facing 1 Cl at 2.37 Å (Cl–H···Cl 163°)", "Cl1": "1 H at 1.30 Å and 2 Cs at 3.63 and 3.68 Å (Cs–Cl–Cs 121°)", "Cl2": "1 U at 2.51 Å and 1 Cs at 3.63 Å", "Cl3": "1 H at 2.37 Å (bonded to another atom), 1 U at 2.55 Å and 1 Cs at 3.70 Å", "Cl4": "1 U at 2.53 Å and 2 Cs at 3.69 and 3.76 Å"}, "lowest_mixture_of_other_formulas": [{"formula": "CsUCl6", "space_group": "R-3m", "share_of_atoms": 0.667, "formation_energy_eV_per_atom": -2.178, "structure_is_from": "Alexandria"}, {"formula": "HCl", "space_group": "Cmc2_1", "share_of_atoms": 0.333, "formation_energy_eV_per_atom": -0.632, "structure_is_from": "the Materials Project"}], "energy_above_that_mixture_meV_per_atom": -2}, "notes_on_the_results": {"notes": ["Another state ties with parallel spins, which are shown by convention.", "The lowest orders that were compared lie within 1 meV per magnetic atom of each other, so in this method the crystal would order only below about 10 K, if at all, unless other pairs of spins couple more strongly.", "The crystal's relaxation moved far from the starting structure.", "The crystal's strongest bonds, judged by their lengths, formed layers before its relaxation, and now form a three-dimensional network. A bond that joins them, Cs–Cl, has shortened from 4.71 to 3.76 Å.", "The magnetic order is undecided, since the lowest states are too close to rank with confidence.", "The band gap is direct, at the zone-boundary point k = (0.5, 0, 0). Both edges of the gap belong to the majority spin. The valence bands are as high at Γ, to within 0.01 eV. r²SCAN puts the filled 5f levels of uranium too high and the empty ones too low, so the real gap may be much wider than r²SCAN's, as it was by 1.5 to 2 eV in our tests of three dioxides. Here k is in the reciprocal axes of the conventional cell."]}, "run_times": {"relaxation_and_ground_state": ["The learned potential PET-OMat, first guess at the structure, which DFT may not use (12 atoms): 12 s on 4 vCPUs (AMD EPYC).", "r²SCAN+rVV10 single point, 21 runs (spin-polarised): from 7 s (12 atoms, 32 k-points, light settings) to 59 s (24 atoms, 72 k-points) on 16 vCPUs (Intel Xeon), summing to 6.6 min.", "r²SCAN+rVV10 single point (12 atoms, 32 k-points, light settings): 13 s on 4 vCPUs (Intel Xeon).", "r²SCAN+rVV10 relaxation, unconverged (12 atoms, 24 k-points, spin-polarised, 30 steps): 14 min on 16 vCPUs (Intel Xeon).", "r²SCAN+rVV10 relaxation, 2 runs (12 atoms, spin-polarised): 56 s (32 k-points, 2 steps) and 7.4 min (30 k-points, 20 steps) on 16 vCPUs (Intel Xeon).", "r²SCAN+rVV10 single point with band energies, 4 runs (12 atoms, spin-polarised): from 12 s (18 k-points, bands at 17 k-points) to 40 s (144 k-points, bands at 44 k-points) on 16 vCPUs (Intel Xeon), summing to 1.9 min.", "r²SCAN+rVV10+SOC single point with band energies, 2 runs (12 atoms, 18 k-points): 17 s (with a search for the band edges over many further k-points) and 19 s (bands at 17 k-points) on 16 vCPUs (Intel Xeon).", "Together these used 8.4 vCPU-hours."]}}